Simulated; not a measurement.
{"formula": "CdGeP2", "space_group": "I-42d", "property": "effective masses", "method": {"name": "r²SCAN without spin–orbit coupling or phonons, as the bare bands' conductivity masses, averaged over each edge's carriers at 300 K", "program": "The DFT code and BoltzTraP2 26.3.1", "known_error": "In our tests against HSE06 with spin–orbit coupling, r²SCAN's mean masses were 8% off for the electrons of 12 semiconductors and 13% off for the holes of nine, which were mostly too light."}, "notes": ["A carrier's mass is the harmonic mean over directions.", "The distance to the next band is the least at one k-point, among the states within 0.1 eV of the edge.", "The remaining notes are on the crystal's structure and ground state.", "The gap in r²SCAN is typically 20 to 30% too narrow, by our tests."], "values": {"electron_mass_mₑ": 0.11, "electron_masses_by_direction_mₑ": {"in the ab plane": 0.12, "along c": 0.1}, "electron_density_of_states_mass_mₑ": 0.11, "effective_density_of_conduction_states_at_300_K_per_cm3": 8.9e+17, "conduction_bottom_at": "Γ", "distance_to_the_next_conduction_band_eV": 0.34, "hole_mass_mₑ": 0.34, "hole_masses_by_direction_mₑ": {"in the ab plane": 0.47, "along c": 0.22}, "hole_density_of_states_mass_mₑ": 0.35, "effective_density_of_valence_states_at_300_K_per_cm3": 5.3e+18, "valence_top_at": "Γ", "distance_to_the_next_valence_band_eV": 0.16}, "structure": {"cell": {"a": 5.76, "c": 10.828}, "sites": [["Cd", "4a", 0, 0, 0], ["Ge", "4b", 0, 0, 0.5], ["P", "8d", 0.2834, 0.25, 0.125]], "relaxed_in": "r²SCAN", "starting_structure": "a measured one from the Crystallography Open Database"}, "ground_state": {"method": "r²SCAN", "program": "dft", "energy_above_hull_meV_per_atom": 0, "magnetic_order": "none"}, "run_times": {"this_property": ["r²SCAN single point with band energies (8 atoms, 75 k-points, bands at 38 k-points): 7 s on 4 vCPUs (AMD EPYC).", "r²SCAN single point with band energies, 5 runs (8 atoms, 75 k-points): from 9 s (bands at 170 k-points) to 24 s (bands at 252 k-points) on 16 vCPUs, summing to 72 s.", "BoltzTraP2, band interpolation and Boltzmann transport (8 atoms, 5 bands, 676 irreducible k-points): 24 s on 4 vCPUs (AMD EPYC).", "Together these used 21 vCPU-minutes."]}}